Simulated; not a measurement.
{"material": "amorphous SiO₂/largely crystalline HfO₂ with an oxide layer of 75% Lu and 25% Gd", "family": "dipole layers between amorphous silica and largely crystalline hafnia", "design": {"dopant": "Lu", "codopant": "Gd", "share": 25}, "added_cations_1e14_per_cm2": {"Gd": 1.81, "Lu": 5.44}, "method": "Learned potentials made this structure. NEP89 quenched the two films, and PET-MAD relaxed them, and then, with every mass set to 25 u, melted the middle of the stack at 5000 K, held it at 3200 K for 4.5 ps, cooled it to 1400 K in 9 ps and then to 100 K, and relaxed it. r²SCAN in VASP at 420 eV (PAW, Γ point, dipole correction) then relaxed it for up to 12 steps, towards 0.12 eV/Å. Atoms tagged 0 stayed where the potentials put them, and those tagged 2 moved as one body. A threshold shift is the vacuum step of a blank, which is the same stack with a layer of HfO₂, less this stack's. The learned potential is poor for open 4f shells, so it melted Y in place of Gd, and only the DFT relaxation tells the two apart. There Gd is trivalent, with its 4f electrons held in the core, so their levels are left out of the gap. Our DFT code has no PAW file of Eu, Gd or Yb with 4f in the core, so VASP calculated these cells. The undoped ones are our DFT code's.", "check_against_measurements": "This method missed its check: for six elements, differences between mean shifts were 0.32 V off, where 0.25 was allowed and predicting no change gives 0.44. That supports a large change's direction, and not its size. The other quantities are unchecked. Measured with Gd alone, in other stacks: about −0.35 V from a cap of unknown dose, though +0.11 V without the gate's silicon overlayer (Caraveo-Frescas et al., Applied Physics Letters, 2012). No measured shift was compared for Lu.", "limits": "There is no silicon channel, gate metal or fixed charge, and the layer was put at the interface by hand. The potentials have no explicit long-range electrostatics. PET-MAD's energies favour large dipoles more than r²SCAN's do, so it probably exaggerates differences between layers. The slab's free faces can set its gap. The melt's height is fixed by an assumed volume for each oxide, which the added thickness mostly repeats.", "note": "This is one small glass. Its step scatters from glass to glass by 0.6 to 1.2 V, depending on the layer, so only the mean of many is a prediction. A state's shares are of its weight inside VASP's PAW spheres, and another division would give other shares.", "zero_of_the_shifts": "The blank only adds HfO₂ to HfO₂, which should shift nothing, yet its vacuum step lies 0.26 ± 0.05 V from that of the stack with no layer, for an unknown cause. So the zero of these shifts is unsure by about that much, and those from the blank were mostly more negative than the measured ones.", "threshold_shift_of_all_cells_V": {"mean": -0.373, "standard_error": 0.072, "cells": 128, "mean_from_the_stack_with_no_layer": -0.108}, "r2SCAN": {"vacuum_step_hafnia_less_silica_eV": -1.755, "slab_gap_eV": 4.32, "highest_filled_state_shares": {"O": 0.91, "Si": 0.0, "Hf": 0.02, "Lu": 0.05, "Gd": 0.02}, "lowest_empty_state_shares": {"O": 0.15, "Si": 0.0, "Hf": 0.85, "Lu": 0.0, "Gd": 0.0}, "threshold_shift_V": 0.389, "largest_force_left_eV_per_angstrom": 0.373, "dopants": {"Gd": {"effective_coordination_number": 4.48, "oxygen_bond_angstrom": 2.268, "share_of_its_oxygens_on_Si": 0.6, "share_of_its_oxygens_on_Hf": 0.4}, "Lu": {"effective_coordination_number": 5.07, "oxygen_bond_angstrom": 2.156, "share_of_its_oxygens_on_Si": 0.5, "share_of_its_oxygens_on_Hf": 0.57}}, "Si_O_Si_bridges": 40, "oxygens_on_one_Si": 16, "O_O_bonds": 0}, "structure_from_the_learned_potentials": {"cell_angstrom": [10.5, 10.5, 29.0], "elements": "O O O O O Si Si O Si Si Si Si O O O O O O Si O O O Si O Si Si O Si Si O O O O O O Si O O O O Si O O O O Si Si Si O O O Si Si Si O O O O O O O Si O O O Si O O Si Si O O Hf O O O Hf Hf O O O O Hf O O Hf O O Hf O Hf O O O Hf O O O O O Hf Hf O O O O O O O Hf O O O O O O O Hf Hf Hf Hf O O O O O Hf O O Hf Hf O O Hf Hf O O Hf Hf O Hf Hf O O O Lu O Lu Gd O Lu Gd Lu Lu Lu O O O O O O O O O", "tags": "00011101110100101100001110110011101000110001010010101100001001111000111112211211212111211122221112222112222221121112112221112222221211211211122111111111111111111111", "positions_angstrom": [[0.65, 7.372, 8.7], [7.923, 1.244, 8.928], [8.606, 9.774, 5.916], [9.778, 2.403, 15.242], [1.951, 7.776, 13.036], [7.477, 7.193, 10.082], [7.054, 9.508, 6.358], [6.357, 8.376, 10.427], [8.603, 2.665, 9.244], [5.121, 9.365, 10.766], [3.577, 5.791, 7.29], [1.676, 6.594, 16.251], [9.646, 9.429, 8.223], [1.666, 3.479, 5.364], [9.001, 7.78, 10.211], [0.365, 2.667, 7.462], [7.263, 1.386, 15.194], [3.701, 8.519, 10.783], [6.63, 6.561, 7.094], [2.725, 1.775, 6.985], [2.504, 6.864, 6.691], [7.392, 6.573, 8.538], [2.058, 2.725, 11.797], [1.161, 1.402, 11.527], [3.588, 1.002, 15.119], [6.426, 0.661, 8.666], [5.356, 0.196, 9.815], [7.615, 2.647, 12.156], [10.016, 9.482, 6.655], [9.395, 3.806, 5.591], [10.021, 1.987, 9.718], [7.347, 6.115, 11.225], [3.568, 2.089, 11.853], [0.58, 0.2, 6.472], [6.211, 1.891, 11.809], [1.262, 1.297, 7.475], [8.175, 3.65, 7.904], [7.003, 2.709, 5.664], [8.078, 3.252, 10.691], [4.536, 4.743, 10.753], [0.353, 3.848, 6.315], [1.536, 0.612, 8.903], [5.041, 6.431, 7.382], [1.51, 3.65, 13.042], [3.737, 4.37, 6.545], [3.172, 7.51, 12.001], [5.783, 1.675, 5.974], [3.136, 2.977, 5.98], [8.65, 1.661, 12.937], [4.432, 2.27, 5.247], [7.127, 6.682, 16.238], [7.929, 3.869, 6.317], [3.05, 5.005, 10.266], [0.53, 0.779, 10.181], [6.676, 9.743, 7.931], [6.801, 7.912, 6.188], [5.627, 1.62, 7.608], [6.175, 0.134, 5.532], [8.514, 8.728, 17.31], [0.434, 5.36, 6.932], [0.163, 8.031, 6.238], [10.188, 8.526, 9.433], [0.184, 9.695, 10.485], [7.13, 3.8, 13.194], [0.41, 7.613, 16.131], [0.928, 6.899, 7.144], [2.892, 5.455, 8.722], [7.207, 5.324, 6.207], [4.846, 1.254, 12.358], [8.785, 1.251, 14.563], [2.062, 3.727, 10.508], [2.427, 6.191, 11.259], [8.725, 8.281, 15.302], [1.762, 0.061, 21.74], [0.006, 8.167, 23.751], [3.255, 3.918, 19.653], [5.229, 4.87, 19.638], [3.509, 1.478, 22.224], [5.224, 6.198, 18.17], [3.202, 7.188, 16.238], [7.011, 0.108, 23.695], [9.286, 6.445, 14.432], [0.007, 6.726, 22.227], [5.193, 5.144, 14.419], [1.578, 3.363, 17.48], [7.127, 2.552, 18.203], [5.258, 7.841, 21.937], [1.897, 8.676, 18.263], [1.687, 5.149, 19.646], [7.031, 1.211, 20.125], [5.259, 9.314, 23.326], [8.77, 5.313, 21.741], [3.508, 0.109, 23.697], [8.755, 7.839, 21.939], [3.652, 7.681, 18.335], [10.395, 9.297, 19.704], [1.618, 6.127, 17.859], [7.005, 8.167, 23.753], [5.258, 2.592, 21.934], [7.01, 5.357, 23.696], [5.259, 4.064, 23.324], [1.852, 10.166, 19.62], [1.434, 5.357, 15.211], [0.011, 5.358, 23.701], [3.509, 5.359, 23.698], [3.509, 8.169, 23.751], [8.77, 0.061, 21.741], [1.761, 5.311, 21.742], [0.011, 0.107, 23.698], [0.021, 2.346, 18.436], [0.136, 3.865, 19.84], [8.759, 2.59, 21.938], [3.41, 6.462, 20.029], [0.017, 6.443, 20.09], [5.846, 0.871, 17.892], [1.758, 7.839, 21.94], [7.065, 6.409, 20.035], [3.323, 2.412, 18.233], [3.507, 6.729, 22.226], [7.006, 6.728, 22.227], [1.759, 9.314, 23.326], [3.776, 9.169, 19.749], [5.177, 3.279, 18.372], [10.476, 1.251, 20.136], [5.263, 0.065, 21.74], [0.011, 2.917, 23.748], [8.759, 9.313, 23.326], [7.007, 2.918, 23.75], [1.762, 2.59, 21.937], [1.761, 4.063, 23.326], [8.85, 5.011, 19.659], [3.511, 2.917, 23.75], [9.023, 3.696, 17.966], [5.441, 10.33, 19.571], [7.008, 1.48, 22.225], [7.121, 3.907, 19.742], [8.803, 1.16, 18.095], [8.762, 4.063, 23.325], [7.006, 7.426, 18.206], [7.122, 9.118, 19.582], [8.729, 10.393, 19.662], [0.01, 1.476, 22.224], [5.26, 5.314, 21.74], [5.387, 8.683, 17.667], [6.982, 3.73, 16.538], [8.516, 5.093, 16.16], [1.69, 0.999, 18.158], [5.775, 5.356, 12.269], [0.706, 6.046, 13.243], [4.169, 10.095, 15.57], [6.183, 10.235, 16.09], [5.13, 7.169, 15.047], [5.808, 3.242, 14.942], [10.435, 7.765, 18.266], [1.29, 3.027, 15.158], [9.227, 10.184, 14.766], [6.846, 8.699, 14.781], [4.974, 10.147, 12.21], [4.733, 1.527, 13.978], [2.103, 1.198, 14.628], [3.892, 2.246, 16.197], [8.822, 6.227, 18.052], [3.616, 1.181, 19.915], [4.537, 7.136, 12.818]]}, "structure_after_r2SCAN": {"cell_angstrom": [10.5, 10.5, 29.0], "elements": "O O O O O Si Si O Si Si Si Si O O O O O O Si O O O Si O Si Si O Si Si O O O O O O Si O O O O Si O O O O Si Si Si O O O Si Si Si O O O O O O O Si O O O Si O O Si Si O O Hf O O O Hf Hf O O O O Hf O O Hf O O Hf O Hf O O O Hf O O O O O Hf Hf O O O O O O O Hf O O O O O O O Hf Hf Hf Hf O O O O O Hf O O Hf Hf O O Hf Hf O O Hf Hf O Hf Hf O O O Lu O Lu Gd O Lu Gd Lu Lu Lu O O O O O O O O O", "tags": "00011101110100101100001110110011101000110001010010101100001001111000111112211211212111211122221112222112222221121112112221112222221211211211122111111111111111111111", "positions_angstrom": [[0.65, 7.372, 8.7], [7.923, 1.244, 8.928], [8.606, 9.774, 5.916], [10.361, 2.533, 15.129], [2.181, 7.791, 12.939], [7.535, 7.201, 10.06], [7.054, 9.508, 6.358], [6.452, 8.404, 10.359], [8.656, 2.651, 9.205], [5.202, 9.346, 10.716], [3.577, 5.791, 7.29], [2.187, 6.772, 16.003], [9.646, 9.429, 8.223], [1.666, 3.479, 5.364], [9.05, 7.775, 10.212], [0.365, 2.667, 7.462], [7.795, 1.588, 15.162], [3.797, 8.5, 10.682], [6.63, 6.561, 7.094], [2.725, 1.775, 6.985], [2.504, 6.864, 6.691], [7.392, 6.573, 8.538], [2.369, 2.634, 11.747], [1.391, 1.366, 11.5], [4.005, 1.09, 15.013], [6.426, 0.661, 8.666], [5.347, 0.21, 9.805], [7.847, 2.612, 12.059], [10.016, 9.482, 6.655], [9.395, 3.806, 5.591], [10.049, 1.946, 9.767], [7.391, 6.148, 11.229], [3.895, 2.035, 11.83], [0.58, 0.2, 6.472], [6.609, 1.618, 11.7], [1.262, 1.297, 7.475], [8.175, 3.65, 7.904], [7.003, 2.709, 5.664], [8.186, 3.328, 10.622], [4.739, 4.668, 10.569], [0.353, 3.848, 6.315], [1.536, 0.612, 8.903], [5.041, 6.431, 7.382], [1.942, 3.638, 12.981], [3.737, 4.37, 6.545], [3.374, 7.478, 11.904], [5.783, 1.675, 5.974], [3.136, 2.977, 5.98], [9.052, 1.87, 12.859], [4.432, 2.27, 5.247], [7.703, 6.941, 16.041], [7.929, 3.869, 6.317], [3.22, 4.923, 10.2], [0.601, 0.776, 10.219], [6.676, 9.743, 7.931], [6.801, 7.912, 6.188], [5.627, 1.62, 7.608], [6.175, 0.134, 5.532], [9.063, 8.958, 17.094], [0.434, 5.36, 6.932], [0.163, 8.031, 6.238], [10.215, 8.543, 9.435], [0.22, 9.697, 10.499], [7.177, 3.707, 13.043], [0.902, 7.771, 15.885], [0.928, 6.899, 7.144], [2.892, 5.455, 8.722], [7.207, 5.324, 6.207], [5.182, 1.18, 12.298], [9.29, 1.438, 14.466], [2.301, 3.602, 10.433], [2.657, 6.103, 11.236], [9.197, 8.462, 15.093], [2.355, 0.286, 21.456], [0.6, 8.391, 23.467], [3.882, 4.168, 19.465], [5.802, 5.125, 19.357], [4.103, 1.702, 21.94], [5.791, 6.472, 17.912], [3.708, 7.384, 16.004], [7.604, 0.332, 23.411], [9.694, 6.601, 14.232], [0.601, 6.951, 21.943], [5.578, 5.236, 14.377], [2.167, 3.672, 17.413], [7.701, 2.786, 17.946], [5.851, 8.065, 21.653], [2.447, 8.927, 18.005], [2.256, 5.337, 19.366], [7.604, 1.446, 19.851], [5.852, 9.539, 23.042], [9.363, 5.537, 21.457], [4.102, 0.333, 23.413], [9.349, 8.063, 21.655], [4.197, 7.941, 18.098], [10.952, 9.529, 19.421], [2.139, 6.368, 17.624], [7.598, 8.391, 23.469], [5.852, 2.817, 21.65], [7.603, 5.582, 23.412], [5.852, 4.288, 23.04], [2.393, 10.394, 19.34], [1.915, 5.47, 15.045], [0.605, 5.582, 23.417], [4.102, 5.584, 23.414], [4.103, 8.393, 23.467], [9.363, 0.285, 21.457], [2.354, 5.536, 21.458], [0.604, 0.331, 23.414], [0.584, 2.593, 18.24], [0.688, 4.088, 19.644], [9.352, 2.814, 21.654], [3.968, 6.704, 19.747], [0.615, 6.663, 19.823], [6.368, 1.14, 17.647], [2.351, 8.064, 21.656], [7.636, 6.639, 19.789], [3.908, 2.67, 18.071], [4.1, 6.953, 21.942], [7.6, 6.952, 21.943], [2.352, 9.538, 23.042], [4.319, 9.427, 19.497], [5.735, 3.574, 18.028], [11.069, 1.461, 19.877], [5.857, 0.29, 21.456], [0.604, 3.141, 23.464], [9.352, 9.537, 23.042], [7.6, 3.143, 23.466], [2.355, 2.814, 21.653], [2.354, 4.287, 23.042], [9.426, 5.244, 19.41], [4.104, 3.142, 23.466], [9.607, 3.937, 17.749], [6.004, 10.553, 19.309], [7.601, 1.704, 21.941], [7.676, 4.154, 19.452], [9.376, 1.418, 17.876], [9.355, 4.288, 23.041], [7.572, 7.684, 17.994], [7.695, 9.364, 19.359], [9.292, 10.621, 19.4], [0.603, 1.701, 21.94], [5.853, 5.538, 21.456], [5.961, 8.955, 17.508], [7.584, 3.974, 16.298], [9.068, 5.348, 15.999], [2.264, 1.261, 17.915], [5.876, 5.246, 12.172], [1.001, 6.014, 13.065], [4.594, 10.223, 15.562], [6.65, 10.421, 15.881], [5.63, 7.327, 14.828], [6.182, 3.368, 14.947], [11.004, 7.984, 18.013], [1.861, 3.15, 15.064], [9.713, 10.362, 14.591], [7.328, 8.928, 14.57], [5.126, 10.064, 12.199], [5.226, 1.539, 13.913], [2.542, 1.284, 14.468], [4.264, 2.438, 15.993], [9.378, 6.471, 17.852], [4.207, 1.427, 19.681], [4.767, 7.099, 12.664]]}, "run_times": ["melt and quench of 2 cells with the learned potential PET-MAD, 64 runs (164 atoms): 4,223 to 5,994 s each on 4 vCPUs (AMD EPYC).", "r²SCAN relaxation in VASP, 128 runs (164 atoms): 2,207 to 19,687 s each on 16 vCPUs (AMD EPYC, Intel Xeon).", "HSE06 single point in VASP, 4 runs (164 atoms): 1,446 to 2,193 s each on 16 vCPUs (AMD EPYC)."]}